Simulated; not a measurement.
{"series": "Au in place of Ga at the dislocations of GaSb", "what_changes": "the dislocation", "about": "These values are gathered from the members' own records, and the series may have further members that aren't given here. A pair of members is compared in the methods that have both. The methods disagree on it if two put it in opposite orders, each by more than any stated margin, and it's otherwise too close to tell if one is within that margin. Signs are counted likewise. A percentage is null where the mean size is within the margin. Agreement between methods doesn't show that they're right.", "quantities": [{"quantity": "the binding energy at the best place found, with the Fermi level at mid-gap unless a note says otherwise, in eV (positive for attraction)", "methods_and_checks": ["Plane-wave PAW DFT, on periodic arrays of dislocations 1 to 4 nm apart. r²SCAN relaxed the structures, and the other methods are single points. This kind of calculation missed its small check against measurements. In Si, r²SCAN binds neutral O 44% and neutral B 90% more strongly than measured, and neutral Au 53% more weakly, though measurements average over sites. A weaker check of sites, mostly against images of nitride alloys, passed with 9 of 10: in eight cases in GaN, AlN and diamond (four from one experiment) r²SCAN puts the solute on the observed side of the core, as its size alone would, and in GaN it picks the dislocation that gathers more Al, but not the one that gathers more Mg. Binding energies in other hosts, and the charge levels, are unchecked."], "members": [{"member": "90° Shockley partial (Ga core; double period)", "note": "Its charge is 0 at the core and −2 in the perfect crystal. Its record lists doubts.", "r²SCAN": 0.76, "HSE06": 0.78, "dielectric-dependent r²SCAN hybrid": 0.76}, {"member": "90° Shockley partial (Sb core; double period)", "note": "Its charge is −2 at the core and −2 in the perfect crystal. In r²SCAN the clean cell would itself take up charge at that Fermi level, so the neutral line isn't the true reference there. Its record lists other doubts."}, {"member": "30° Shockley partial (Ga core)", "note": "Its charge is 0 at the core and −2 in the perfect crystal. Its record lists doubts.", "r²SCAN": 0.49, "HSE06": 0.49, "dielectric-dependent r²SCAN hybrid": 0.47}, {"member": "30° Shockley partial (Sb core)", "note": "Its charge is −1 at the core and −2 in the perfect crystal. Its record lists doubts.", "r²SCAN": 0.8, "HSE06": 0.78, "dielectric-dependent r²SCAN hybrid": 0.8}]}]}